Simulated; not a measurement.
{"formula": "C9H13NO2S", "space_group": "P2_1", "property": "spin–orbit splittings at the band edges", "method": {"name": "r²SCAN with spin–orbit coupling", "program": "dft", "known_error": "In our tests on 11 semiconductors with no atom heavier than tellurium, r²SCAN's split-off energies were typically 5% under the measured ones (in Carrier and Wei, arXiv:cond-mat/0403409), while its gaps are usually too narrow, and its spin splittings have had only one test against measurement (Sakano et al., arXiv:1205.3005)."}, "notes": ["The bands, and so the gap, were made self-consistent with spin–orbit coupling, with no atom moved.", "Coordinates of k are in the reciprocal axes of the conventional cell.", "The remaining notes are on the crystal's structure and ground state.", "In a crystal of molecules, the gap in r²SCAN+rVV10 was typically 35 to 45% narrower than by G₀W₀ in our tests."], "structure": {"cell": {"a": 8.011, "b": 5.709, "c": 10.132, "beta": 96.43}, "sites": [["C", "2a", 0.1002, 0.0016, 0.3452], ["C", "2a", 0.1403, 0.0701, 0.4765], ["C", "2a", 0.1521, 0.7828, 0.3048], ["C", "2a", 0.2351, 0.928, 0.568], ["C", "2a", 0.2492, 0.6393, 0.3944], ["C", "2a", 0.2715, 1, 0.7105], ["C", "2a", 0.2929, 0.7117, 0.525], ["C", "2a", 0.3695, 0.833, 0.0557], ["C", "2a", 0.3984, 0.558, 0.6207], ["H", "2a", 0.0115, 0.8197, 0.1233], ["H", "2a", 0.0274, 0.1156, 0.2752], ["H", "2a", 0.0956, 0.2379, 0.5083], ["H", "2a", 0.2196, 0.1726, 0.7267], ["H", "2a", 0.2156, 0.8765, 0.7756], ["H", "2a", 0.2879, 0.4683, 0.3631], ["H", "2a", 0.3, -0.0104, 0.0211], ["H", "2a", 0.3376, 0.5319, 0.7111], ["H", "2a", 0.4066, 0.0027, 0.7425], ["H", "2a", 0.4205, 0.3876, 0.5776], ["H", "2a", 0.4545, 0.7783, 0.9847], ["H", "2a", 0.4383, 0.8644, 0.1531], ["H", "2a", 0.5208, 0.6384, 0.6515], ["O", "2a", 0.1223, 0.5771, 0.9458], ["O", "2a", 0.3123, 0.4059, 0.1309], ["N", "2a", 0.0949, 0.706, 0.1733], ["S", "2a", 0.2237, 0.6061, 0.0722]], "relaxed_in": "r²SCAN+rVV10", "starting_structure": "a measured one from the Crystallography Open Database"}, "values": {"r²SCAN_gap_without_the_coupling_eV": 4.26, "r²SCAN_gap_with_the_coupling_eV": 4.26, "valence_top_at": "zone-boundary point k = (0.5, 0, 0)", "conduction_bottom_at": "near k = (0.5, 0, −0.25)", "valence_spin_splitting_meV": 0, "valence_spin_splitting_coefficient_α_eV_Å": "under 0.05", "conduction_spin_splitting_meV": 0}, "ground_state": {"method": "r²SCAN+rVV10", "program": "dft", "energy_above_hull_meV_per_atom": 155, "magnetic_order": "none"}, "notes_on_the_results": {"notes": ["Without the coupling, neither edge is a threefold level that lies clear of the other bands, so no split-off energy is given.", "Spins at the valence edge: the band's two branches lie within 1 meV of each other. Near the zone-boundary point k = (0.5, 0, 0) they have no splitting that is linear in k, or one with a coefficient under 0.05 eV Å.", "Spins at the conduction edge: the band's two branches lie within 1 meV of each other. The edge lies 0.156 Å⁻¹ from the zone-boundary point k = (0.5, 0, 0), where time reversal makes them meet, and 1.3 meV lower than the band there. That is more than the splitting, so the edge has been moved by something else, and no linear coefficient describes it.", "The remaining notes are on the crystal's structure and ground state.", "Its volume ends 8% smaller than in the measured structure from which it began. The calculation leaves out thermal and zero-point expansion."]}, "run_times": {"this_property": ["r²SCAN single point, 2 runs (52 atoms): 6 s (24 k-points) and 18 s (90 k-points) on 16 vCPUs.", "r²SCAN single point with band energies, 2 runs (52 atoms, 24 k-points): 13 s (bands at 20 k-points) and 17 s (bands at 73 k-points) on 16 vCPUs (AMD EPYC).", "r²SCAN+SOC single point with band energies (52 atoms, 24 k-points, with a search for the band edges over many further k-points): 88 s on 16 vCPUs (AMD EPYC).", "Together these used 38 vCPU-minutes."]}}